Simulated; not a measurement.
{"formula": "Pd15Cu4In", "space_group": "P4/mmm", "property": "optical response and colour of a metal", "method": {"name": "r²SCAN", "program": "dft", "known_error": "In our tests on 21 metals, its reflectance near 633 nm missed the measured one by 4 percentage points in the median, but by 19 to 28 in copper, TiN and AuAl₂, and in an earlier test by 38 in VN."}, "notes": ["The spectrum is that of independent particles, without local fields or spin–orbit coupling. The free electrons' damping isn't calculated, but taken as 0.1 eV. The transitions between bands are smeared by 0.1 eV, and their lifetimes, which would smooth peaks and dips, are left out.", "A reflectance is a flat surface's at normal incidence, and the colour is that of its mirror reflection in daylight. They and ε are means over polarisations. The film is free-standing and has that mean ε, and the sunlight is AM1.5G. The sphere is far smaller than the wavelength, and a value for a range is a mean over photon energy.", "r²SCAN puts the filled d bands of Cu too high, so any transitions from them begin too low, in a true metal by some tenths of an eV.", "The lowest plasmon is taken as the first energy at which ε₁ rises through zero with an ε₂ under 2, or under 5 if that zero is sharp."], "structure": {"cell": {"a": 3.883, "c": 19.237}, "sites": [["Pd", "1a", 0, 0, 0], ["Pd", "2e", 0, 0.5, 0.5], ["Pd", "2g", 0, 0, 0.2061], ["Pd", "2g", 0, 0, 0.4023], ["Pd", "4i", 0, 0.5, 0.1073], ["Pd", "4i", 0, 0.5, 0.3041], ["Cu", "2h", 0.5, 0.5, 0.2058], ["Cu", "2h", 0.5, 0.5, 0.4018], ["In", "1c", 0.5, 0.5, 0]], "relaxed_in": "r²SCAN", "starting_structure": "a calculated one from the Alexandria database"}, "values": {"unscreened_plasma_energy_of_free_electrons_eV": 4.76, "least_unscreened_plasma_energy_over_polarisations_eV": 4.32, "polarisation_of_plasmon_and_onset": "across c", "lowest_plasmon_eV": null, "interband_onset_eV": null, "reflectance_percent": {"450 nm": 63, "550 nm": 66, "633 nm": 67, "650 nm": 68}, "permittivity_at_633_nm": {"ε1": -12, "ε2": 18}, "interband_ε2": {"0.5 eV": 101, "0.75 eV": 44, "1 eV": 33, "1.25 eV": 27, "1.5 eV": 23, "2 eV": 18, "3 eV": 9.4, "5 eV": 6.1}, "plasmonic_quality_−ε1/ε2_at_633_nm": 0.66, "colour_CIELAB": {"L*": 85, "a*": 0, "b*": 3, "C*": 3}, "sunlight_absorbed_by_an_opaque_piece_percent": 28, "daylight_through_a_10_nm_film_percent": 25, "width_of_hyperbolic_range_eV": 0.0, "absorption_of_a_small_sphere_in_water_um2_per_um3": {"400 to 700 nm": 18, "700 to 1350 nm": 3.8}, "mean_interband_ε2_from_800_to_2500_nm": 39}, "ground_state": {"method": "r²SCAN", "program": "dft", "energy_above_hull_meV_per_atom": 14, "magnetic_order": "none"}, "notes_on_the_results": {"notes": ["The free electrons' plasma energy is 4.76 eV (5.0 across c and 4.3 along c). The plasmon is given for light polarised across c, where the crystal conducts best. That polarisation's ε₁ first rises through zero at 7.47 eV, but with an ε₂ of 2.4 that is too damped to count as a plasmon. With such a loss a zero counts only if its width is under a fifth of its energy, and this one's width is 5.15 eV. That polarisation has no plasmon up to 24 eV.", "For light polarised across c, the ε₂ of the transitions between bands is already over 1 at 0.3 eV, the lowest energy that is looked at, so no onset is given.", "The absorption of a small sphere of it in water has no strong, clear peak between 0.5 and 5 eV, but rises to 81 μm² per μm³ by 5 eV. The sphere's plasmon needs ε₁ near −3.5 and a small ε₂."]}, "run_times": {"this_property": ["r²SCAN single point with independent-particle optics (20 atoms, 256 k-points, 128-point k-mesh for the optics, 346 bands, k·p interpolation between the k-points): 11 min on 4 vCPUs (Intel Xeon)."]}}